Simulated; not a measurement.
{"formula": "Ag3CuS2", "space_group": "I4_1/amd", "property": "relaxed structure and ground state", "method": {"name": "SCAN", "program": "VASP 6.6.1", "in_general": "The crystal is relaxed with density functional theory in VASP, a plane-wave PAW code, using SCAN, a meta-GGA functional, with spin. DFT starts from a learned potential's guess (PET-MAD or PET-OMat) where that lies near the starting structure, and from the starting structure too where the guess goes far. A few collinear magnetic orders are tried wherever a moment survives, and the relaxation keeps the starting symmetry unless such an order lowers it. All this is at 0 K, for perfectly ordered crystals, without zero-point energy, spin–orbit coupling, a Hubbard U or long-range dispersion forces. VASP gives the energies, forces and stresses, and our own optimiser moves the atoms and the cell, with the stress corrected for the finite cutoff."}, "structure": {"origin_choice": 2, "cell": {"a": 8.531, "c": 11.971}, "sites": [["Ag", "8c", 0, 0, 0], ["Ag", "16g", 0.3164, 0.5664, 0.875], ["Cu", "8e", 0, 0.25, 0.2262], ["S", "16h", 0, -0.0019, 0.2127]], "relaxed_in": "SCAN", "starting_structure": "a measured one from the Crystallography Open Database", "before_relaxation": {"space_group": "I4_1/amd", "origin_choice": 2, "cell": {"a": 8.671, "c": 11.757}, "sites": [["Ag", "8c", 0, 0, 0], ["Ag", "16g", 0.3119, 0.5619, 0.875], ["Cu", "8e", 0, 0.25, 0.2153], ["S", "16h", 0, 0.001, 0.2125]]}}, "values": {"volume_Å3_per_atom": 18.15, "density_g_per_cm3": 6.88, "formation_energy_eV_per_atom": -0.102, "band_gap_eV": 0.42, "least_direct_gap_eV": 0.42, "magnetic_order": "none"}, "measured": ["Measured at an unlisted temperature: a = 8.671 Å and c = 11.757 Å (Baker et al., Australian Journal of Chemistry, 1992; COD 9012598). The relaxed volume is 1.4% smaller. In the measured cell, the relaxed fractional coordinates put every atom within 0.13 Å of its measured place. One Ag atom's 2 nearest Cu in the measured crystal lie at a mean of 2.97 Å, and in the relaxed one the same atoms lie at a mean of 2.84 Å. Either the calculation or the measurement may be at fault, since published coordinates are often much less sure than the cell."], "notes_on_the_results": {"notes": ["Relaxed Ag₃CuS₂: space group I4_1/amd, 24 atoms in the primitive cell, 18.15 Å³ per atom, 6.88 g/cm³", "Neighbours: Ag1 has 6 S (2 at 2.55 and 4 at 3.04 Å, the nearest two 180° apart) and 4 Ag at 3.14 Å [AgS₆ octahedron, uneven bonds, angles 81 to 99°]. Ag2 has 4 S (2 at 2.56 and 2 at 2.95 Å), 2 Cu at 2.84 Å and 6 Ag (2 at 3.13, 2 at 3.14 and 2 at 3.20 Å). Cu has 2 S at 2.16 Å (171° apart) and 4 Ag at 2.84 Å. S has 1 Cu at 2.16 Å and 7 Ag (3 at 2.55 to 2.56 and 4 at 2.95 to 3.04 Å). The shortest Cu–Cu distance is 3.56 Å.", "Formation energy: −0.102 eV per atom, from fcc Ag (space group Fm-3m), fcc Cu (space group Fm-3m) and orthorhombic S₈ (space group Fddd).", "Magnetism: no moments survive from a start with parallel spins.", "Band gap (SCAN): 0.42 eV, direct, at Γ."]}, "run_times": {"this_calculation": ["VASP, SCAN single point, 3 runs (24 atoms): from 10 min (16 k-points, spin-polarised, light settings) to 12 min (4×4×4 k-mesh) on 16 vCPUs (AMD EPYC), summing to 33 min.", "The learned potential PET-OMat, finite-difference Hessian to precondition DFT's relaxation (24 atoms): 11 s on 4 vCPUs (AMD EPYC).", "VASP, SCAN relaxation (24 atoms, 3×3×3 k-mesh, 4 steps): 34 min on 16 vCPUs (AMD EPYC).", "VASP, SCAN single point with band energies (24 atoms, 75 k-points, bands at 62 k-points): 40 min on 16 vCPUs (AMD EPYC).", "Together these used 28 vCPU-hours."]}}